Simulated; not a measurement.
{"series": "The ions of RuFClₙ, in the gas", "what_changes": "the number of Cl ligands, n", "about": "These values are gathered from the members' own records, and the series may have further members that aren't given here. A pair of members is compared in the methods that have both. The methods disagree on it if two put it in opposite orders, each by more than any stated margin, and it's otherwise too close to tell if one is within that margin. Signs are counted likewise. A percentage is null where the mean size is within the margin. Agreement between methods doesn't show that they're right.", "quantities": [{"quantity": "the vertical ionisation energy, in eV", "methods_and_checks": ["Single points in PySCF, in a triple-zeta basis with diffuse functions (quadruple zeta for CCSD(T)), on ωB97X-D3(BJ) structures, with a shared spin–orbit shift and, unless the value is vertical, zero-point energy. A member may never have been made. The check that follows covers only the members that are marked as within it. On 24 measured vertical ionisation energies of transition metals' compounds (d⁰ and d¹⁰ halides and oxides, metallocenes and two carbonyls), ωB97M-V is off by a mean of 0.22 eV (2.3%), which passes the limit of 5% that was set beforehand, as do its trends."], "members": [{"member": "RuF", "note": "The spin–orbit shift, which is only rough for a transition metal's ions, is 0.16 eV for this value.", "ωB97M-V": 8.41, "PBE0-D3(BJ)": 8.33, "r²SCAN-D4": 8.27, "B2GP-PLYP-D3(BJ)": 8.31, "CCSD(T)": 8.23}, {"member": "RuFCl", "ωB97M-V": 10.58, "PBE0-D3(BJ)": 10.29, "r²SCAN-D4": 10.04, "B2GP-PLYP-D3(BJ)": 10.35, "CCSD(T)": 10.31}, {"member": "RuFCl2", "note": "In B2GP-PLYP-D3(BJ), RuFCl2 slid away from the electronic state that it started in.", "ωB97M-V": 10.19, "PBE0-D3(BJ)": 9.89, "r²SCAN-D4": 9.63, "B2GP-PLYP-D3(BJ)": 9.77, "CCSD(T)": 9.95}, {"member": "RuFCl3", "note": "The methods disagree on the spin of RuFCl3: the quintet is lower in PBE0-D3(BJ) and r²SCAN-D4, by up to 0.18 eV. The relaxed RuFCl3 is taken as the singlet in every method.", "ωB97M-V": 10.19, "PBE0-D3(BJ)": 9.85, "r²SCAN-D4": 9.45, "B2GP-PLYP-D3(BJ)": 9.64, "CCSD(T)": 9.89}], "agreement": {"margin": 0.05, "all methods": {"on_each_member's_sign": {"agree": 4, "disagree": 0}, "on_each_pair's_order": {"agree": 5, "disagree": 0, "too_close_to_tell": 1}}, "PBE0-D3(BJ) against ωB97M-V": {"on_each_member's_sign": {"agree": 4, "disagree": 0}, "on_each_pair's_order": {"agree": 5, "disagree": 0, "too_close_to_tell": 1}, "mean_difference": -0.252, "mean_absolute_difference_as_percent_of_the_mean_size": 2.6, "mean_absolute_difference_in_changes_between_members_as_percent_of_their_mean_size": 12.1}, "r²SCAN-D4 against ωB97M-V": {"on_each_member's_sign": {"agree": 4, "disagree": 0}, "on_each_pair's_order": {"agree": 5, "disagree": 0, "too_close_to_tell": 1}, "mean_difference": -0.495, "mean_absolute_difference_as_percent_of_the_mean_size": 5.0, "mean_absolute_difference_in_changes_between_members_as_percent_of_their_mean_size": 28.0}, "B2GP-PLYP-D3(BJ) against ωB97M-V": {"on_each_member's_sign": {"agree": 4, "disagree": 0}, "on_each_pair's_order": {"agree": 5, "disagree": 0, "too_close_to_tell": 1}, "mean_difference": -0.325, "mean_absolute_difference_as_percent_of_the_mean_size": 3.3, "mean_absolute_difference_in_changes_between_members_as_percent_of_their_mean_size": 23.7}, "CCSD(T) against ωB97M-V": {"on_each_member's_sign": {"agree": 4, "disagree": 0}, "on_each_pair's_order": {"agree": 5, "disagree": 0, "too_close_to_tell": 1}, "mean_difference": -0.247, "mean_absolute_difference_as_percent_of_the_mean_size": 2.5, "mean_absolute_difference_in_changes_between_members_as_percent_of_their_mean_size": 6.0}}}, {"quantity": "the adiabatic ionisation energy, in eV", "methods_and_checks": ["Single points in PySCF, in a triple-zeta basis with diffuse functions (quadruple zeta for CCSD(T)), on ωB97X-D3(BJ) structures, with a shared spin–orbit shift and, unless the value is vertical, zero-point energy. A member may never have been made. Each ion has the lowest form that any start reached. Other isomers weren't searched for, and may lie lower. The check that follows covers only the members that are marked as within it. On 23 measured adiabatic ionisation energies of transition metals' compounds (small oxides, carbonyls, Cp compounds and three monofluorides), ωB97M-V is off by a mean of 0.22 eV (2.9%), which passes the limit of 5% that was set beforehand, as do its trends."], "members": [{"member": "RuF", "note": "The spin–orbit shift, which is only rough for a transition metal's ions, is 0.16 eV for this value.", "ωB97M-V": 8.32, "PBE0-D3(BJ)": 8.21, "r²SCAN-D4": 8.16, "B2GP-PLYP-D3(BJ)": 8.21, "CCSD(T)": 8.14}, {"member": "RuFCl", "ωB97M-V": 10.1, "PBE0-D3(BJ)": 10.01, "r²SCAN-D4": 9.8, "B2GP-PLYP-D3(BJ)": 10.06, "CCSD(T)": 10.16}, {"member": "RuFCl2", "note": "In B2GP-PLYP-D3(BJ), RuFCl2 slid away from the electronic state that it started in. The quintet of RuFCl2⁺ lies too close to its triplet to be sure of its spin.", "ωB97M-V": 10.02, "PBE0-D3(BJ)": 9.82, "r²SCAN-D4": 9.58, "B2GP-PLYP-D3(BJ)": 9.63, "CCSD(T)": 9.86}, {"member": "RuFCl3", "note": "The methods disagree on the spin of RuFCl3: the quintet is lower in PBE0-D3(BJ) and r²SCAN-D4, by up to 0.18 eV. The relaxed RuFCl3 is taken as the singlet in every method.", "ωB97M-V": 10.09, "PBE0-D3(BJ)": 9.76, "r²SCAN-D4": 9.44, "B2GP-PLYP-D3(BJ)": 9.62, "CCSD(T)": 9.87}], "agreement": {"margin": 0.05, "all methods": {"on_each_member's_sign": {"agree": 4, "disagree": 0}, "on_each_pair's_order": {"agree": 4, "disagree": 1, "too_close_to_tell": 1}}, "PBE0-D3(BJ) against ωB97M-V": {"on_each_member's_sign": {"agree": 4, "disagree": 0}, "on_each_pair's_order": {"agree": 4, "disagree": 1, "too_close_to_tell": 1}, "mean_difference": -0.182, "mean_absolute_difference_as_percent_of_the_mean_size": 1.9, "mean_absolute_difference_in_changes_between_members_as_percent_of_their_mean_size": 15.0}, "r²SCAN-D4 against ωB97M-V": {"on_each_member's_sign": {"agree": 4, "disagree": 0}, "on_each_pair's_order": {"agree": 4, "disagree": 1, "too_close_to_tell": 1}, "mean_difference": -0.387, "mean_absolute_difference_as_percent_of_the_mean_size": 4.0, "mean_absolute_difference_in_changes_between_members_as_percent_of_their_mean_size": 29.8}, "B2GP-PLYP-D3(BJ) against ωB97M-V": {"on_each_member's_sign": {"agree": 4, "disagree": 0}, "on_each_pair's_order": {"agree": 4, "disagree": 0, "too_close_to_tell": 2}, "mean_difference": -0.252, "mean_absolute_difference_as_percent_of_the_mean_size": 2.6, "mean_absolute_difference_in_changes_between_members_as_percent_of_their_mean_size": 29.0}, "CCSD(T) against ωB97M-V": {"on_each_member's_sign": {"agree": 4, "disagree": 0}, "on_each_pair's_order": {"agree": 4, "disagree": 0, "too_close_to_tell": 2}, "mean_difference": -0.125, "mean_absolute_difference_as_percent_of_the_mean_size": 1.6, "mean_absolute_difference_in_changes_between_members_as_percent_of_their_mean_size": 15.9}}}, {"quantity": "the adiabatic electron affinity, in eV", "methods_and_checks": ["Single points in PySCF, in a triple-zeta basis with diffuse functions (quadruple zeta for CCSD(T)), on ωB97X-D3(BJ) structures, with a shared spin–orbit shift and, unless the value is vertical, zero-point energy. A member may never have been made. Each ion has the lowest form that any start reached. Other isomers weren't searched for, and may lie lower. The check that follows covers only the members that are marked as within it. On 36 measured adiabatic electron affinities of transition metals' compounds (mostly oxides and carbonyls, with only two halides), ωB97M-V is off by a mean of 0.20 eV (9.8%), which passes the limit of 12% that was set beforehand, as do its trends."], "members": [{"member": "RuF", "note": "ωB97M-V is 0.44 eV from CCSD(T) for this value, so the main value is unsure. The spin–orbit shift, which is only rough for a transition metal's ions, is 0.16 eV for this value.", "ωB97M-V": 1.13, "PBE0-D3(BJ)": 1.25, "r²SCAN-D4": 1.45, "B2GP-PLYP-D3(BJ)": 1.32, "CCSD(T)": 1.57}, {"member": "RuFCl", "ωB97M-V": 2.36, "PBE0-D3(BJ)": 2.14, "r²SCAN-D4": 2.16, "B2GP-PLYP-D3(BJ)": 2.33, "CCSD(T)": 2.32}, {"member": "RuFCl2", "note": "In B2GP-PLYP-D3(BJ), RuFCl2 slid away from the electronic state that it started in.", "ωB97M-V": 3.58, "PBE0-D3(BJ)": 3.33, "r²SCAN-D4": 3.12, "B2GP-PLYP-D3(BJ)": 3.52, "CCSD(T)": 3.59}, {"member": "RuFCl3", "note": "The methods disagree on the spin of RuFCl3: the quintet is lower in PBE0-D3(BJ) and r²SCAN-D4, by up to 0.18 eV. The relaxed RuFCl3 is taken as the singlet in every method.", "ωB97M-V": 4.41, "PBE0-D3(BJ)": 4.31, "r²SCAN-D4": 4.23, "B2GP-PLYP-D3(BJ)": 4.21, "CCSD(T)": 4.46}], "agreement": {"margin": 0.05, "all methods": {"on_each_member's_sign": {"agree": 4, "disagree": 0}, "on_each_pair's_order": {"agree": 6, "disagree": 0}}, "PBE0-D3(BJ) against ωB97M-V": {"on_each_member's_sign": {"agree": 4, "disagree": 0}, "on_each_pair's_order": {"agree": 6, "disagree": 0}, "mean_difference": -0.113, "mean_absolute_difference_as_percent_of_the_mean_size": 6.0, "mean_absolute_difference_in_changes_between_members_as_percent_of_their_mean_size": 11.1}, "r²SCAN-D4 against ωB97M-V": {"on_each_member's_sign": {"agree": 4, "disagree": 0}, "on_each_pair's_order": {"agree": 6, "disagree": 0}, "mean_difference": -0.13, "mean_absolute_difference_as_percent_of_the_mean_size": 10.1, "mean_absolute_difference_in_changes_between_members_as_percent_of_their_mean_size": 21.3}, "B2GP-PLYP-D3(BJ) against ωB97M-V": {"on_each_member's_sign": {"agree": 4, "disagree": 0}, "on_each_pair's_order": {"agree": 6, "disagree": 0}, "mean_difference": -0.025, "mean_absolute_difference_as_percent_of_the_mean_size": 4.2, "mean_absolute_difference_in_changes_between_members_as_percent_of_their_mean_size": 10.8}, "CCSD(T) against ωB97M-V": {"on_each_member's_sign": {"agree": 4, "disagree": 0}, "on_each_pair's_order": {"agree": 6, "disagree": 0}, "mean_difference": 0.115, "mean_absolute_difference_as_percent_of_the_mean_size": 4.7, "mean_absolute_difference_in_changes_between_members_as_percent_of_their_mean_size": 13.4}}}, {"quantity": "the peak of the total cross section for ionisation by electrons, in Å²", "methods_and_checks": ["The binary-encounter-Bethe (BEB) model, on PySCF's Hartree–Fock orbitals with its threshold moved to DFT's ionisation energy, or on G₀W₀'s levels from ωB97X-D3(BJ). Both have core potentials beyond Ne. On 1 measured peak cross section of a transition metal's compound, BEB on Hartree–Fock's levels is off by 0.30 Å² (2.0%), but that is too few to judge."], "members": [{"member": "RuF", "BEB on Hartree–Fock's levels": 7.08, "BEB on G₀W₀'s levels": 8.51}, {"member": "RuFCl", "BEB on Hartree–Fock's levels": 8.34, "BEB on G₀W₀'s levels": 9.85}, {"member": "RuFCl2", "note": "Hartree–Fock settled in another electronic state than DFT's, so the sum on its levels is rougher than usual. In B2GP-PLYP-D3(BJ), RuFCl2 slid away from the electronic state that it started in.", "BEB on Hartree–Fock's levels": 10.7, "BEB on G₀W₀'s levels": 12.9}, {"member": "RuFCl3", "note": "The methods disagree on the spin of RuFCl3: the quintet is lower in PBE0-D3(BJ) and r²SCAN-D4, by up to 0.18 eV. The relaxed RuFCl3 is taken as the singlet in every method.", "BEB on Hartree–Fock's levels": 13.8, "BEB on G₀W₀'s levels": 16.0}], "agreement": {"BEB on G₀W₀'s levels against BEB on Hartree–Fock's levels": {"on_each_member's_sign": {"agree": 4, "disagree": 0}, "on_each_pair's_order": {"agree": 6, "disagree": 0}, "mean_difference": 1.83, "mean_absolute_difference_as_percent_of_the_mean_size": 18.4, "mean_absolute_difference_in_changes_between_members_as_percent_of_their_mean_size": 13.3}}}, {"quantity": "the mean static electronic polarisability, in Å³", "methods_and_checks": ["ωB97M-V without its VV10 term, in PySCF, with all electrons in x2c-TZVPPall and diffuse functions. The polarisability is the electronic part alone, from the dipole in small static fields. The check that follows covers only the members that are marked as within it. On 16 measured polarisabilities (of hydrides, halides, three metallocenes and OsO4), ωB97M-V is off by a mean of 0.31 Å³ (3.6%), which passes the limit of 6% that was set beforehand, as do its trends."], "members": [{"member": "RuF", "ωB97M-V": 4.97}, {"member": "RuFCl", "ωB97M-V": 7.1}, {"member": "RuFCl2", "note": "In B2GP-PLYP-D3(BJ), RuFCl2 slid away from the electronic state that it started in.", "ωB97M-V": 10.3}, {"member": "RuFCl3", "note": "The methods disagree on the spin of RuFCl3: the quintet is lower in PBE0-D3(BJ) and r²SCAN-D4, by up to 0.18 eV. The relaxed RuFCl3 is taken as the singlet in every method.", "ωB97M-V": 12.9}]}]}